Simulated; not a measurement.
{"formula": "Ni3RuSi2", "space_group": "Pmc2_1", "property": "electric field gradients and quadrupole couplings", "method": {"name": "r²SCAN", "program": "our DFT code", "known_error": "In our tests on 74 crystals, 83 quadrupole couplings of various elements lay typically 10% from the measured ones, and within 25% four times in five, though small ones can be far off."}, "notes": ["The gradients are for atoms at rest. Vzz is the tensor's principal value of largest size. A coupling is the size of eQVzz/h, for the isotope's tabulated quadrupole moment Q (Stone, IAEA, INDC(NDS)-0833, 2021). A site's number counts its element's sites in the structure's order."], "caution": "Some of these results are doubtful; see the notes after them.", "structure": {"cell": {"a": 3.601, "b": 6.882, "c": 5.538}, "sites": [["Ni", "2a", 0, 0.0732, 0], ["Ni", "2a", 0, 0.3024, 0.3926], ["Ni", "2b", 0.5, 0.1849, 0.6869], ["Ru", "2b", 0.5, 0.4332, 0.0719], ["Si", "2a", 0, 0.374, 0.7901], ["Si", "2b", 0.5, 0.124, 0.2836]], "relaxed_in": "r²SCAN", "starting_structure": "a calculated one from the Alexandria database"}, "values": {"sites": {"Ni1": {"Vzz_1e21_V_per_m2": -2.62, "asymmetry": 0.98, "isotope": "61Ni", "quadrupole_coupling_size_MHz": 10.3, "highest_NQR_line_MHz": 5.91}, "Ni2": {"Vzz_1e21_V_per_m2": -1.69, "asymmetry": 0.18, "Vzz_axis": "towards a neighbouring Si", "isotope": "61Ni", "quadrupole_coupling_size_MHz": 6.64, "highest_NQR_line_MHz": 3.34}, "Ni3": {"Vzz_1e21_V_per_m2": 1.07, "asymmetry": 0.18, "Vzz_axis": "at 36° to its shortest bond (to Si)", "isotope": "61Ni", "quadrupole_coupling_size_MHz": 4.2, "highest_NQR_line_MHz": 2.11}, "Ru": {"Vzz_1e21_V_per_m2": -3.13, "asymmetry": 0.79, "isotope": "101Ru", "quadrupole_coupling_size_MHz": 34.9, "highest_NQR_line_MHz": 9.54}, "Si1": {"Vzz_1e21_V_per_m2": 1.53, "asymmetry": 0.76}, "Si2": {"Vzz_1e21_V_per_m2": -1.85, "asymmetry": 0.91}}}, "ground_state": {"method": "r²SCAN", "program": "our DFT code", "energy_above_hull_meV_per_atom": 0, "magnetic_order": "none"}, "notes_on_the_results": {"notes": ["By Löwdin's projections, Ni1's d orbitals hold 8.91 electrons, and dxy + dx²−y² − (dxz + dyz)/2 − dz² is −0.06, with z along the axis of Vzz; Ni2's d orbitals hold 8.90 electrons, and dxy + dx²−y² − (dxz + dyz)/2 − dz² is −0.06, with z along the axis of Vzz; Ni3's d orbitals hold 8.91 electrons, and dxy + dx²−y² − (dxz + dyz)/2 − dz² is +0.06, with z along the axis of Vzz. These counts move charge from anions to cations, so they compare only between sites with like neighbours, and to about 0.03 electron. A positive imbalance makes Vzz more positive, but uneven p orbitals, which aren't counted, often outweigh it.", "The gradient at Ni1, Ni2 and Ni3 is less sure than the known error says. In our repeats of gradients over 0.3 × 10²¹ V/m² that passed our other checks, our DFT code's and VASP's sizes differed by over a quarter at 17 of 48 sites of Ni and 12 of 44 of Ir, against 4% of all others.", "At Ru, Si1 and Si2, a coarser mesh of k-points may change the gradient by up to a quarter, or by 0.04 × 10²¹ V/m² where it is small.", "Where the asymmetry is near 1, Vzz's sign and axis say little."]}, "run_times": {"this_property": ["Our DFT code, r²SCAN single point with electric field gradients (12 atoms, 1,386 k-points): 40 s on 16 vCPUs (AMD EPYC).", "Our DFT code, r²SCAN single point with electric field gradients (12 atoms, 660 k-points): 90 s on 4 vCPUs (AMD EPYC).", "Our DFT code, r²SCAN single point (12 atoms, 660 k-points): 1.9 min on 4 vCPUs (AMD EPYC).", "Together these used 24 vCPU-minutes."]}}